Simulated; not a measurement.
{"formula": "Ba3Sr3Sb4As2", "space_group": "P-62m", "property": "Mössbauer parameters", "of": {"nucleus": "121Sb"}, "method": {"name": "r²SCAN+rVV10", "program": "dft", "known_error": "In our tests its isomer shifts missed 16 measured ones by 0.5 mm/s on average, and its quadrupole couplings missed 83 measured ones of various elements, three of them Sb's, by 10% in the median."}, "notes": ["The parameters are for atoms at rest. Velocities are for the γ ray of 37.13 keV. The coupling is eQVzz, for the ground level's tabulated quadrupole moment Q of −543 mb (Stone, IAEA, INDC(NDS)-0833, 2021).", "The isomer shift is against InSb, from the density at the nucleus by a straight line that is fitted to the measured shifts of 16 sites. In our tests that line put InSb itself at +0.47 mm/s, and not at zero. How well it ranks similar crystals hasn't been tested.", "Spin–orbit coupling is left out, which can move the gradients at and beside Sb. In our tests it moved some heavy elements' by next to nothing, and Bi's in Bi₂Se₃ by over half.", "The remaining notes are on the crystal's structure and ground state.", "With spin–orbit coupling a gap in r²SCAN+rVV10 is usually too narrow, so it needn't be nearer the real one than the gap without."], "caution": "The crystal's structure or ground state is in some doubt; see the notes after the results.", "values": {"sites": {"Sb": {"isomer_shift_mm_per_s": 0.35, "quadrupole_coupling_mm_per_s": -21.37, "Vzz_1e21_V_per_m2": 48.7, "asymmetry": 0, "Vzz_axis": "along c (towards a neighbouring Sb)"}}}, "structure": {"cell": {"a": 8.854, "c": 6.619}, "sites": [["Ba", "3f", 0.298, 0, 0], ["Sr", "3g", 0.6628, 0, 0.5], ["Sb", "4h", "1/3", "2/3", 0.2247], ["As", "2e", 0, 0, 0.3119]], "relaxed_in": "r²SCAN+rVV10", "starting_structure": "a calculated one from the Open Quantum Materials Database"}, "ground_state": {"method": "r²SCAN+rVV10", "program": "dft", "energy_above_hull_meV_per_atom": 30, "magnetic_order": "none"}, "notes_on_the_results": {"notes": ["By Löwdin's projections, Sb's valence shell holds 1.55 s and 3.78 p electrons, of which the p orbital along the axis of Vzz holds 0.91 electrons, and the two across it 1.43 each on average. These counts move charge from anions to cations, so they compare only between sites with like neighbours, and to about 0.03 electron. In our tests such counts followed large changes of a gradient, but not always those of about 10%. In a few test crystals an s electron was worth about −19 mm/s of shift, and a p electron +1.", "The remaining notes are on the crystal's structure and ground state.", "In r²SCAN+rVV10, a gap as narrow as this crystal's is often half the real one, or less."]}, "run_times": {"this_property": ["r²SCAN+rVV10 single point with electric field gradients (12 atoms, 150 k-points): 38 s on 4 vCPUs (AMD EPYC).", "r²SCAN+rVV10 single point (12 atoms, 150 k-points): 66 s on 4 vCPUs (AMD EPYC).", "Together these used 6.9 vCPU-minutes."]}}